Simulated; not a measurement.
{"formula": "AgMn6(P3O10)(P2O7)2", "space_group": "P2_1/m", "property": "orbital make-up of the electronic states", "method": {"name": "r²SCAN+U (U = 1.7 eV on Mn), with Löwdin's projections of the states", "program": "our DFT code", "known_error": "In our tests on eleven compounds of Cr to Ni, VASP's U, which acts on other orbitals than our DFT code's, gave the d states 1 to 9 points more of the valence edge, in one made the lowest empty state another band's, and moved the d states' centre up by up to 0.4 eV and the anion's p down by up to 0.6 in the five where those were compared, while another choice of orbitals often changes a share by 10 to 60% of itself."}, "notes": ["Our DFT code projects the states on free atoms' orbitals, made orthogonal by Löwdin's method, and our own script averages over energy, so counts and shares are approximate.", "A shell's centre is the mean energy of the middle 80% of its filled states, over all its element's atoms, and its marks are the means around their 10% and 90% points. Its count includes its share of the bonds, so a formally empty shell has one too.", "Energies are from the valence-band top, and states are counted down to −12 eV. A shell may have gaps between its marks, so its centre is a mean and needn't be a level. Weight in a distant band can pull a mark far out, and the centre too.", "The U lowers the filled states of the shell that it acts on and raises the empty ones, so these figures depend on its size.", "The shares of the highest filled and the lowest empty state are means over any states that are degenerate with them. Those within 0.3 eV can differ, since a flatter band nearby can outweigh that state.", "The remaining notes are on the crystal's structure and ground state.", "In our tests on oxides of divalent Mn or Ni, the gap in r²SCAN with a U was mostly too narrow, by up to 1.8 eV.", "r²SCAN+U can choose the wrong magnetic order, or give one to a crystal that really has none."], "caution": "Some of these results are doubtful; see the notes after them.", "structure": {"cell": {"a": 5.361, "b": 26.701, "c": 6.587, "beta": 107.35}, "sites": [["Ag", "2e", 0.2415, 0.25, 0.4117], ["Mn", "4f", 0.1234, 0.6836, 0.2797], ["Mn", "4f", 0.1835, 0.5441, 0.6853], ["Mn", "4f", 0.2111, 0.0984, 0.0856], ["P", "2e", 0.4544, 0.25, 0.9137], ["P", "4f", 0.2463, 0.6679, 0.8075], ["P", "4f", 0.2894, 0.5244, 0.2048], ["P", "4f", 0.3168, 0.11, 0.6145], ["O", "2e", 0.1664, 0.25, 0.7954], ["O", "2e", 0.6366, 0.25, 0.7772], ["O", "4f", 0.0674, 0.6651, 0.9483], ["O", "4f", 0.1175, 0.6944, 0.5992], ["O", "4f", 0.1277, 0.5481, 0.9973], ["O", "4f", 0.1387, 0.5211, 0.3672], ["O", "4f", 0.142, 0.0957, 0.394], ["O", "4f", 0.1558, 0.1227, 0.7648], ["O", "4f", 0.3856, 0.6195, 0.7899], ["O", "4f", 0.4116, 0.0256, 0.1741], ["O", "4f", 0.4578, 0.0584, 0.7053], ["O", "4f", 0.488, 0.6498, 0.3895], ["O", "4f", 0.4952, 0.7035, 0.9328]], "relaxed_in": "r²SCAN+U (U = 1.7 eV on Mn)", "starting_structure": "a measured one from the Crystallography Open Database"}, "values": {"filled_shells": {"Ag 4d": {"electrons_per_atom": 10.0, "centre_eV": -2.24, "lower_mark_eV": -3.6, "upper_mark_eV": -1.5}, "Mn 3d": {"electrons_per_atom": 5.2, "centre_eV": -2.32, "lower_mark_eV": -5.1, "upper_mark_eV": -0.6}, "P 3p": {"electrons_per_atom": 1.1, "centre_eV": -6.85, "lower_mark_eV": -10.3, "upper_mark_eV": -3.6}, "O 2p": {"electrons_per_atom": 5.1, "centre_eV": -4.55, "lower_mark_eV": -8.0, "upper_mark_eV": -1.9}}, "shares_within_0.3_eV_of_the_valence_band_top_percent": {"Mn 3d": 53, "O 2p": 43, "P 3p": 1, "the rest": 3}, "shares_within_0.3_eV_of_the_conduction_band_bottom_percent": {"O 2p": 7, "P 3p": 1, "the rest": 91}, "shares_of_the_highest_filled_state_percent": {"Mn 3d": 50, "O 2p": 47, "P 3p": 1, "the rest": 2}, "shares_of_the_lowest_empty_state_percent": {"O 2p": 6, "P 3p": 1, "the rest": 93}, "other_spins_edge_below_the_valence_band_top_eV": 0.14, "other_spins_edge_above_the_conduction_band_bottom_eV": 0.02, "top_and_bottom_have_opposite_spins": true}, "ground_state": {"method": "r²SCAN+U", "program": "our DFT code", "energy_above_hull_meV_per_atom": 0, "magnetic_order": "ferrimagnetic", "kind_of_order_is_decided_in_this_method": false}, "notes_on_the_results": {"notes": ["What a shell has below the lowest energy that is counted, as in the 2s bands of N, O and F, is left out, so its count can be short. That limit may run through a band here, so the marks and centres of P 3p may depend on it.", "The rest of the states lies in shells that aren't named, such as most elements' outer s, or in no orbital, as between the atoms. At the conduction-band bottom it is so large that the named shells are a poor description. Most metals' empty p shells aren't projected on, so their neighbours' counts and shares take in part of that weight.", "The remaining notes are on the crystal's structure and ground state.", "The magnetic order is undecided, since the lowest states are too close to rank with confidence.", "The gap depends on the order: in r²SCAN+U and on the same k-points, another state, with opposed spins and no net moment, has a gap that is 0.14 eV wider."]}, "run_times": {"this_property": ["Our DFT code, r²SCAN+U single point with density of states (76 atoms, 60 k-points, 297-point k-mesh for the density of states, spin-polarised): 73 min on 16 vCPUs (AMD EPYC)."]}}